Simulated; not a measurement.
{"series": "Ru(chd)(CO)3* → Ru(cyclo[CH2CHCHCHCHCH])(CO)3* + H* (chd is 1,3-cyclohexadiene, C6H8), on the clean faces of conductors", "what_changes": "the face", "about": "These values are gathered from the members' own records, and the series may have further members that aren't given here. A pair of members is compared in the methods that have both. The methods disagree on it if two put it in opposite orders, each by more than any stated margin, and it's otherwise too close to tell if one is within that margin. Signs are counted likewise. A percentage is null where the mean size is within the margin. Agreement between methods doesn't show that they're right.", "quantities": [{"quantity": "the reaction's energy, in eV", "methods_and_checks": ["Plane-wave PAW DFT. rev-vdW-DF2 made the structures and vibrations, from starts that learned potentials proposed, and r²SCAN+rVV10, optB88-vdW and RPBE are single points on those structures. optB88-vdW is close kin to rev-vdW-DF2, so their agreement shows little, and RPBE has no dispersion, so it binds large fragments too weakly. A star marks what is adsorbed. Each fragment is alone in its cell on a clean face, where a film that grows is crowded and rough. Energies are electronic, with no zero-point energy unless they say so. Against 9 binding energies of H, O and small molecules on Ru, Rh and Ir, derived from measurements, the mean absolute error was 0.33 eV (29% of the mean size) in rev-vdW-DF2, 0.49 (43%) in r²SCAN+rVV10, 0.33 (29%) in optB88-vdW and 0.29 (25%) in RPBE. In rev-vdW-DF2, all of them were too strong. RPBE's error is mostly that of NH₃ and two alkanes, which it binds too weakly or not at all. In rev-vdW-DF2, 7 differences between them of over 0.2 eV (0.61 on average) were 25% off, and 100% had the right sign. So rev-vdW-DF2 missed our pass mark (0.2 eV and 25%, with differences under 50% off and 85% right in sign). Trends between faces are barely tested. No measured case had a halogen, a precursor or a large ligand, or was on Mo or a compound. In all 26 whole reactions that were checked against tabulated enthalpies (of metal halides, carbonyls and RuO₄), all four methods put the way from the gaseous precursor to the film too far uphill, by a mean 1.6 to 1.9 eV a molecule (47% to 57% of the mean size). Their spread doesn't show this error, and how it's shared among the steps is unknown."], "members": [{"member": "CsCl-type RuSi(110)", "note": "Ru(chd)(CO)3* is taken as it lands from the gas, with no full bond from its Ru to the slab. A form with one may be much lower, and may be the one in which it lands on another face. Ru(cyclo[CH2CHCHCHCHCH])(CO)3* has a ring that lies on the slab, and holds its Ru by only one carbon, so it's well on the way to splitting.", "rev-vdW-DF2": 0.03, "r²SCAN+rVV10": 0.04, "optB88-vdW": 0.16, "RPBE": 0.67}, {"member": "Ru(0001)", "rev-vdW-DF2": -0.33, "r²SCAN+rVV10": -0.39, "optB88-vdW": -0.27, "RPBE": 0.07}, {"member": "Ru(10-11)", "note": "Ru(cyclo[CH2CHCHCHCHCH])(CO)3* has a ring that lies on the slab, and holds its Ru by only one carbon, so it's well on the way to splitting.", "rev-vdW-DF2": -0.83, "r²SCAN+rVV10": -0.91, "optB88-vdW": -0.8, "RPBE": -0.74}, {"member": "Ru(10-15)", "note": "Ru(cyclo[CH2CHCHCHCHCH])(CO)3* has a ring that lies on the slab, and holds its Ru by only one carbon, so it's well on the way to splitting.", "rev-vdW-DF2": -0.85, "r²SCAN+rVV10": -0.95, "optB88-vdW": -0.7, "RPBE": -0.21}, {"member": "RuAl(100)", "note": "Ru(chd)(CO)3* is taken as it lands from the gas, with no full bond from its Ru to the slab. A form with one may be much lower, and may be the one in which it lands on another face.", "rev-vdW-DF2": -0.2, "r²SCAN+rVV10": 0.09, "optB88-vdW": -0.24, "RPBE": -0.09}, {"member": "RuAl(110)", "note": "Ru(cyclo[CH2CHCHCHCHCH])(CO)3* has a ligand that touches its Ru only by another atom than the usual C, which is 2.56 Å away.", "rev-vdW-DF2": -0.35, "r²SCAN+rVV10": -0.52, "optB88-vdW": -0.22, "RPBE": 0.16}], "agreement": {"margin": 0.05, "all methods but RPBE": {"on_each_member's_sign": {"agree": 4, "disagree": 1, "too_close_to_tell": 1}, "on_each_pair's_order": {"agree": 10, "disagree": 0, "too_close_to_tell": 5}}, "all methods": {"on_each_member's_sign": {"agree": 2, "disagree": 3, "too_close_to_tell": 1}, "on_each_pair's_order": {"agree": 10, "disagree": 3, "too_close_to_tell": 2}}, "r²SCAN+rVV10 against rev-vdW-DF2": {"on_each_member's_sign": {"agree": 4, "disagree": 1, "too_close_to_tell": 1}, "on_each_pair's_order": {"agree": 12, "disagree": 0, "too_close_to_tell": 3}, "mean_difference": -0.0183, "mean_absolute_difference_as_percent_of_the_mean_size": 27.4, "mean_absolute_difference_in_changes_between_members_as_percent_of_their_mean_size": 42.0}, "optB88-vdW against rev-vdW-DF2": {"on_each_member's_sign": {"agree": 5, "disagree": 0, "too_close_to_tell": 1}, "on_each_pair's_order": {"agree": 11, "disagree": 0, "too_close_to_tell": 4}, "mean_difference": 0.0767, "mean_absolute_difference_as_percent_of_the_mean_size": 20.8, "mean_absolute_difference_in_changes_between_members_as_percent_of_their_mean_size": 20.9}, "RPBE against rev-vdW-DF2": {"on_each_member's_sign": {"agree": 3, "disagree": 2, "too_close_to_tell": 1}, "on_each_pair's_order": {"agree": 11, "disagree": 2, "too_close_to_tell": 2}, "mean_difference": 0.398, "mean_absolute_difference_as_percent_of_the_mean_size": 92.3, "mean_absolute_difference_in_changes_between_members_as_percent_of_their_mean_size": 70.5}}}, {"quantity": "the barrier, as the rise from the reactants to the highest of them, the top and the products, in eV", "methods_and_checks": ["Plane-wave PAW DFT. rev-vdW-DF2 made the structures and vibrations, from starts that learned potentials proposed, and r²SCAN+rVV10, optB88-vdW and RPBE are single points on those structures. optB88-vdW is close kin to rev-vdW-DF2, so their agreement shows little, and RPBE has no dispersion, so it binds large fragments too weakly. A star marks what is adsorbed. Each fragment is alone in its cell on a clean face, where a film that grows is crowded and rough. Energies are electronic, with no zero-point energy unless they say so. Against 15 barriers of small molecules on Ru, Rh, Ir and NiAl, derived from measurements (three are those of functionals that match molecular beams, one of them RPBE), the mean absolute error was 0.41 eV (46% of the mean size) in rev-vdW-DF2, 0.50 (55%) in r²SCAN+rVV10, 0.35 (39%) in optB88-vdW and 0.16 (18%) in RPBE. On average rev-vdW-DF2 put the 7 from the gas 0.56 eV (77%) too low, the 5 splittings on the surface 0.29 eV (31%) too low and the 3 recombinations 0.28 eV (22%) too high. In rev-vdW-DF2, 29 differences between them of over 0.2 eV (0.87 on average) were 58% off, and 86% had the right sign. So rev-vdW-DF2 missed our pass mark (0.2 eV and 25%, with differences under 50% off and 85% right in sign). RPBE met it. Trends between faces are barely tested. No measured case had a halogen, a precursor or a large ligand, or was on Mo or a silicide. In all 26 whole reactions that were checked against tabulated enthalpies (of metal halides, carbonyls and RuO₄), all four methods put the way from the gaseous precursor to the film too far uphill, by a mean 1.6 to 1.9 eV a molecule (47% to 57% of the mean size). Their spread doesn't show this error, and how it's shared among the steps is unknown."], "members": [{"member": "CsCl-type RuSi(110)", "note": "Ru(chd)(CO)3* is taken as it lands from the gas, with no full bond from its Ru to the slab. A form with one may be much lower, and may be the one in which it lands on another face. Ru(cyclo[CH2CHCHCHCHCH])(CO)3* has a ring that lies on the slab, and holds its Ru by only one carbon, so it's well on the way to splitting. ", "rev-vdW-DF2": 2.1, "r²SCAN+rVV10": 2.19, "optB88-vdW": 2.03, "RPBE": 1.27}, {"member": "Ru(0001)", "rev-vdW-DF2": 0.54, "r²SCAN+rVV10": 0.52, "optB88-vdW": 0.59, "RPBE": 0.92}, {"member": "Ru(10-11)", "note": "Ru(cyclo[CH2CHCHCHCHCH])(CO)3* has a ring that lies on the slab, and holds its Ru by only one carbon, so it's well on the way to splitting.", "rev-vdW-DF2": 0.29, "r²SCAN+rVV10": 0.31, "optB88-vdW": 0.37, "RPBE": 0.41}, {"member": "Ru(10-15)", "note": "Ru(cyclo[CH2CHCHCHCHCH])(CO)3* has a ring that lies on the slab, and holds its Ru by only one carbon, so it's well on the way to splitting. On PET-MAD the molecule broke as it landed in 11 of 64 tries, so it probably also has a faster way to split than this one.", "r²SCAN+rVV10": 0.18, "optB88-vdW": 0.47, "RPBE": 0.88}, {"member": "RuAl(100)", "note": "Ru(chd)(CO)3* is taken as it lands from the gas, with no full bond from its Ru to the slab. A form with one may be much lower, and may be the one in which it lands on another face. ", "rev-vdW-DF2": 0.97, "r²SCAN+rVV10": 1.05, "optB88-vdW": 0.98, "RPBE": 0.93}, {"member": "RuAl(110)", "note": "Ru(cyclo[CH2CHCHCHCHCH])(CO)3* has a ligand that touches its Ru only by another atom than the usual C, which is 2.56 Å away. ", "rev-vdW-DF2": 1.82, "r²SCAN+rVV10": 1.99, "optB88-vdW": 1.74, "RPBE": 1.73}]}]}